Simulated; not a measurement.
{"material": "amorphous SiO₂/largely crystalline HfO₂ with an oxide layer of 75% La and 25% Ba", "family": "dipole layers between amorphous silica and largely crystalline hafnia", "design": {"dopant": "La", "codopant": "Ba", "share": 25}, "added_cations_1e14_per_cm2": {"Ba": 1.81, "La": 5.44}, "method": "Learned potentials made this structure. NEP89 quenched the two films, and PET-MAD relaxed them, and then, with every mass set to 25 u, melted the middle of the stack at 5000 K, held it at 3200 K for 4.5 ps, cooled it to 1400 K in 9 ps and then to 100 K, and relaxed it. r²SCAN at 500 eV (PAW, Γ point, dipole correction) then relaxed it for up to 12 steps, towards 0.12 eV/Å. Atoms tagged 0 stayed where the potentials put them, and those tagged 2 moved as one body. The undoped stacks' and crystalline oxides' values were calculated beforehand in the DFT code, with the same PAW files. A threshold shift is the vacuum step of a blank, which is the same stack with a layer of HfO₂, less this stack's.", "check_against_measurements": "This method missed its check: for six elements, differences between mean shifts were 0.32 V off, where 0.25 was allowed and predicting no change gives 0.44. That supports a large change's direction, and not its size. The other quantities are unchecked. No measured shift was compared for Ba.", "limits": "There is no silicon channel, gate metal or fixed charge, and the layer was put at the interface by hand. The potentials have no explicit long-range electrostatics. PET-MAD's energies favour large dipoles more than r²SCAN's do, so it probably exaggerates differences between layers. The slab's free faces can set its gap. The melt's height is fixed by an assumed volume for each oxide, which the added thickness mostly repeats.", "note": "This is one small glass. Its step scatters from glass to glass by 0.6 to 1.2 V, depending on the layer, so only the mean of many is a prediction. A state's shares are as the DFT code divides it among the atoms, and another division would give other shares.", "zero_of_the_shifts": "The blank only adds HfO₂ to HfO₂, which should shift nothing, yet its vacuum step lies 0.26 ± 0.05 V from that of the stack with no layer, for an unknown cause. So the zero of these shifts is unsure by about that much, and those from the blank were mostly more negative than the measured ones.", "threshold_shift_of_all_cells_V": {"mean": -0.888, "standard_error": 0.074, "cells": 128, "mean_from_the_stack_with_no_layer": -0.624}, "r2SCAN": {"vacuum_step_hafnia_less_silica_eV": -1.138, "slab_gap_eV": 3.988, "highest_filled_state_shares": {"O": 0.94, "Si": 0.0, "Hf": 0.05, "La": 0.0, "Ba": 0.0}, "lowest_empty_state_shares": {"O": 0.41, "Si": 0.0, "Hf": 0.57, "La": 0.02, "Ba": 0.0}, "threshold_shift_V": -0.537, "largest_force_left_eV_per_angstrom": 0.108, "dopants": {"Ba": {"effective_coordination_number": 5.31, "oxygen_bond_angstrom": 2.725, "share_of_its_oxygens_on_Si": 0.31, "share_of_its_oxygens_on_Hf": 0.69}, "La": {"effective_coordination_number": 5.51, "oxygen_bond_angstrom": 2.428, "share_of_its_oxygens_on_Si": 0.42, "share_of_its_oxygens_on_Hf": 0.73}}, "Si_O_Si_bridges": 42, "oxygens_on_one_Si": 12, "O_O_bonds": 0}, "structure_from_the_learned_potentials": {"cell_angstrom": [10.5, 10.5, 30.0], "elements": "O O O Si O O O Si Si Si O O O O Si O O O O O O O O O O Si Si O O O Si Si O Si O O Si O O O Si Si Si O Si O O Si O O O O O O O O Si O Si O O Si Si O Si O Si Si O Si O O O Hf O O Hf O O Hf O O O Hf O O Hf Hf Hf O O Hf Hf O O O Hf Hf O O O O O O O Hf O Hf Hf Hf O O O O O O O Hf O O Hf O O Hf O Hf O O O Hf Hf O Hf O O O O O O O O Hf Hf O La Ba La O O La La O O O O La O O O O La O Ba", "tags": "1001110110101101100000101001101011100010000010100111001000101100001101112212211111121222211122112122221221111212122211112211211111112121122221211111111111111111111", "positions_angstrom": [[8.338, 7.587, 10.828], [8.244, 7.063, 5.317], [1.873, 1.411, 7.136], [4.128, 4.446, 12.524], [2.501, 8.449, 11.988], [2.449, 6.287, 10.286], [1.326, 9.439, 7.405], [7.028, 6.75, 10.476], [0.167, 3.022, 9.565], [7.905, 9.722, 8.612], [10.45, 10.488, 12.698], [9.821, 8.393, 6.595], [5.729, 7.74, 10.52], [3.527, 5.964, 12.555], [4.308, 3.884, 6.525], [2.234, 0.706, 11.896], [6.768, 5.512, 11.454], [9.495, 9.501, 8.942], [7.973, 9.884, 5.402], [5.726, 4.216, 5.802], [7.394, 2.097, 5.669], [3.8, 10.243, 7.63], [6.012, 0.174, 14.838], [7.485, 3.846, 7.718], [7.228, 5.953, 9.106], [7.238, 3.66, 6.106], [0.405, 1.994, 6.885], [1.796, 3.46, 9.51], [8.111, 3.825, 13.134], [1.698, 5.361, 7.872], [6.72, 9.459, 14.066], [2.68, 9.256, 8.253], [4.052, 3.868, 10.949], [2.87, 9.877, 11.216], [0.076, 2.051, 10.859], [7.784, 0.582, 7.732], [1.443, 4.853, 6.342], [3.001, 4.612, 5.831], [3.23, 3.536, 13.542], [8.394, 4.509, 5.327], [8.338, 4.94, 8.576], [3.43, 1.327, 7.526], [1.965, 6.646, 8.811], [0.536, 7.417, 8.868], [5.906, 9.297, 10.962], [4.382, 4.26, 8.129], [9.507, 4.245, 9.584], [0.031, 8.687, 7.998], [7.431, 8.528, 7.574], [2.234, 9.696, 9.746], [4.464, 10.02, 11.011], [6.468, 9.432, 12.463], [0.649, 3.451, 6.249], [0.347, 5.81, 5.538], [6.966, 9.942, 9.911], [4.195, 2.248, 6.438], [9.213, 5.822, 5.853], [9.158, 5.789, 7.48], [7.126, 5.076, 12.942], [9.852, 1.128, 6.005], [8.366, 9.29, 14.118], [2.842, 3.496, 15.161], [8.248, 0.815, 6.178], [3.086, 7.684, 8.192], [8.273, 8.459, 6.158], [10.147, 2.132, 8.281], [2.342, 6.799, 11.828], [3.495, 3.461, 9.428], [3.798, 1.894, 8.998], [0.708, 1.354, 12.214], [6.302, 8.151, 14.941], [10.209, 7.426, 14.89], [9.193, 0.968, 22.407], [5.27, 9.805, 23.108], [8.25, 8.466, 19.594], [3.996, 2.662, 24.306], [5.469, 6.126, 22.795], [2.161, 2.101, 15.711], [9.532, 7.879, 21.947], [6.614, 2.164, 18.918], [6.695, 3.459, 17.459], [6.478, 8.226, 17.745], [3.738, 7.344, 16.187], [2.889, 7.688, 24.052], [7.987, 6.302, 13.645], [1.101, 4.338, 22.612], [5.363, 2.592, 22.765], [7.823, 0.926, 23.944], [0.432, 6.334, 22.595], [8.251, 0.922, 19.135], [10.395, 3.643, 18.245], [9.883, 2.093, 19.462], [2.649, 4.341, 23.915], [3.45, 9.643, 24.5], [8.892, 3.725, 22.132], [7.22, 6.769, 21.698], [0.031, 2.536, 22.872], [1.587, 10.075, 18.718], [6.068, 8.074, 23.597], [6.918, 5.913, 24.293], [3.855, 4.245, 22.27], [6.383, 4.311, 22.388], [4.454, 8.589, 18.986], [8.783, 9.446, 23.906], [1.195, 8.283, 23.142], [10.119, 7.553, 19.799], [5.161, 2.15, 20.298], [8.234, 7.477, 15.431], [0.342, 2.775, 16.444], [8.044, 7.547, 23.467], [9.788, 6.464, 18.048], [9.192, 2.595, 24.425], [8.977, 9.086, 16.685], [1.518, 2.671, 24.478], [1.619, 6.097, 24.356], [1.173, 0.679, 22.937], [4.91, 6.394, 20.589], [6.274, 7.691, 19.803], [9.684, 5.74, 20.698], [7.444, 5.916, 16.384], [10.28, 9.776, 22.344], [3.923, 7.715, 22.394], [0.033, 9.749, 20.283], [4.401, 0.04, 20.042], [6.207, 10.482, 24.683], [8.575, 4.874, 17.681], [0.462, 1.156, 18.048], [0.645, 2.342, 20.871], [5.77, 9.321, 21.021], [3.146, 7.449, 20.143], [7.918, 4.995, 20.819], [8.207, 3.426, 19.535], [7.955, 4.239, 23.791], [1.352, 8.038, 18.811], [6.486, 0.864, 22.379], [1.468, 6.656, 20.904], [2.721, 9.579, 20.501], [6.717, 2.678, 24.274], [9.348, 5.971, 23.803], [3.873, 0.866, 22.43], [4.074, 5.954, 24.314], [7.797, 9.683, 18.098], [2.748, 1.062, 24.076], [3.31, 0.571, 18.449], [1.546, 6.88, 16.75], [6.984, 2.517, 15.056], [4.457, 9.458, 16.596], [0.874, 6.443, 12.387], [4.123, 3.969, 16.005], [5.089, 5.754, 17.085], [10.265, 4.662, 13.651], [7.146, 5.802, 19.116], [9.403, 4.182, 15.919], [9.505, 1.504, 15.79], [5.591, 4.504, 13.325], [9.739, 8.276, 12.316], [1.513, 4.48, 15.464], [3.095, 6.012, 18.603], [1.809, 9.438, 16.73], [0.594, 2.494, 13.343], [0.063, 10.14, 15.204], [5.994, 0.384, 18.158], [2.596, 3.914, 20.098]]}, "structure_after_r2SCAN": {"cell_angstrom": [10.5, 10.5, 30.0], "elements": "O O O Si O O O Si Si Si O O O O Si O O O O O O O O O O Si Si O O O Si Si O Si O O Si O O O Si Si Si O Si O O Si O O O O O O O O Si O Si O O Si Si O Si O Si Si O Si O O O Hf O O Hf O O Hf O O O Hf O O Hf Hf Hf O O Hf Hf O O O Hf Hf O O O O O O O Hf O Hf Hf Hf O O O O O O O Hf O O Hf O O Hf O Hf O O O Hf Hf O Hf O O O O O O O O Hf Hf O La Ba La O O La La O O O O La O O O O La O Ba", "tags": "1001110110101101100000101001101011100010000010100111001000101100001101112212211111121222211122112122221221111212122211112211211111112121122221211111111111111111111", "positions_angstrom": [[8.21, 7.531, 10.557], [8.244, 7.063, 5.317], [1.873, 1.411, 7.136], [4.082, 4.318, 12.436], [2.657, 8.38, 12.008], [2.482, 6.264, 10.266], [1.326, 9.439, 7.405], [6.828, 6.773, 10.317], [0.17, 3.015, 9.567], [7.905, 9.722, 8.612], [10.312, 10.32, 12.529], [9.821, 8.393, 6.595], [5.607, 7.854, 10.232], [3.368, 5.788, 12.596], [4.308, 3.884, 6.525], [2.152, 0.607, 11.964], [6.37, 5.766, 11.469], [9.495, 9.501, 8.942], [7.973, 9.884, 5.402], [5.726, 4.216, 5.802], [7.394, 2.097, 5.669], [3.8, 10.243, 7.63], [5.988, -0.254, 14.736], [7.485, 3.846, 7.718], [7.101, 5.807, 9.082], [7.238, 3.66, 6.106], [0.405, 1.994, 6.885], [1.79, 3.454, 9.486], [8.015, 3.747, 12.592], [1.698, 5.361, 7.872], [6.741, 9.059, 13.98], [2.68, 9.256, 8.253], [4.087, 3.879, 10.843], [2.902, 9.847, 11.269], [0.098, 2.072, 10.886], [7.784, 0.582, 7.732], [1.443, 4.853, 6.342], [3.001, 4.612, 5.831], [3.228, 3.195, 13.238], [8.394, 4.509, 5.327], [8.338, 4.94, 8.576], [3.43, 1.327, 7.526], [1.965, 6.646, 8.811], [0.536, 7.417, 8.868], [5.897, 9.306, 10.899], [4.382, 4.26, 8.129], [9.52, 4.255, 9.579], [0.031, 8.687, 7.998], [7.431, 8.528, 7.574], [2.308, 9.678, 9.774], [4.509, 10.098, 11.154], [6.629, 9.153, 12.341], [0.649, 3.451, 6.249], [0.347, 5.81, 5.538], [6.971, 10.015, 9.904], [4.195, 2.248, 6.438], [9.213, 5.822, 5.853], [9.158, 5.789, 7.48], [7.003, 4.984, 12.72], [9.852, 1.128, 6.005], [8.369, 8.868, 14.166], [2.87, 2.977, 14.84], [8.248, 0.815, 6.178], [3.086, 7.684, 8.192], [8.273, 8.459, 6.158], [10.147, 2.132, 8.281], [2.331, 6.765, 11.807], [3.488, 3.46, 9.384], [3.798, 1.894, 8.998], [0.594, 1.206, 12.211], [6.244, 7.696, 14.71], [10.122, 6.754, 14.848], [9.279, 0.074, 22.1], [5.356, 8.911, 22.801], [8.328, 7.597, 19.446], [4.082, 1.768, 23.998], [5.555, 5.232, 22.488], [2.151, 1.565, 15.273], [9.627, 6.978, 21.667], [6.711, 1.415, 18.597], [6.77, 2.657, 17.089], [6.761, 7.491, 17.348], [3.837, 6.581, 15.918], [2.975, 6.794, 23.745], [7.978, 6.087, 13.47], [1.187, 3.444, 22.305], [5.449, 1.698, 22.458], [7.909, 0.032, 23.636], [0.518, 5.441, 22.288], [8.366, 0.244, 18.923], [10.441, 2.876, 17.629], [10.036, 1.385, 18.937], [2.735, 3.447, 23.608], [3.536, 8.749, 24.193], [8.966, 2.84, 21.816], [7.307, 5.88, 21.39], [0.117, 1.642, 22.565], [1.714, 9.232, 18.493], [6.154, 7.18, 23.29], [7.004, 5.019, 23.986], [3.941, 3.352, 21.962], [6.47, 3.417, 22.081], [4.624, 7.645, 18.643], [8.869, 8.553, 23.598], [1.281, 7.389, 22.835], [10.242, 6.685, 19.528], [5.303, 1.383, 20.042], [8.136, 6.981, 15.449], [0.261, 2.283, 15.67], [8.13, 6.653, 23.16], [9.782, 5.707, 17.762], [9.278, 1.701, 24.118], [9.177, 8.456, 16.675], [1.604, 1.777, 24.17], [1.706, 5.203, 24.049], [1.259, -0.214, 22.63], [5.018, 5.503, 20.296], [6.372, 6.813, 19.504], [9.782, 4.86, 20.398], [7.42, 5.214, 16.052], [10.366, 8.882, 22.037], [4.009, 6.822, 22.087], [0.146, 8.8, 20.014], [4.574, -0.744, 19.781], [6.293, 9.588, 24.376], [8.595, 4.146, 17.32], [0.492, 0.142, 17.74], [0.671, 1.521, 20.469], [5.852, 8.43, 20.735], [3.258, 6.597, 19.863], [8.02, 4.127, 20.509], [8.329, 2.701, 19.112], [8.041, 3.345, 23.483], [1.477, 7.19, 18.546], [6.572, -0.03, 22.072], [1.57, 5.782, 20.607], [2.91, 8.692, 20.205], [6.803, 1.784, 23.966], [9.434, 5.078, 23.496], [3.959, -0.028, 22.122], [4.16, 5.06, 24.007], [7.962, 8.939, 18.076], [2.834, 0.168, 23.769], [3.416, -0.202, 18.252], [1.635, 6.156, 16.445], [7.059, 2.098, 14.538], [4.573, 8.7, 16.357], [0.798, 6.537, 12.24], [4.189, 3.25, 15.702], [5.107, 4.977, 16.852], [10.107, 4.67, 13.393], [7.216, 4.992, 18.795], [9.333, 3.684, 15.401], [9.448, 0.863, 15.522], [5.542, 4.342, 13.234], [9.507, 8.191, 12.151], [1.611, 4.038, 15.15], [3.177, 5.148, 18.323], [1.986, 8.664, 16.494], [0.353, 2.279, 13.405], [0.164, 9.5, 15.247], [6.092, -0.468, 18.114], [2.736, 3.053, 19.764]]}, "run_times": ["melt and quench of 2 cells with the learned potential PET-MAD, 64 runs (163 atoms): 2,052 to 6,384 s each on 4 vCPUs (AMD EPYC, Intel Xeon).", "r²SCAN relaxation, 128 runs (163 atoms): 150 to 1,364 s each on 16 vCPUs (AMD EPYC, Intel Xeon).", "HSE06 single point, 4 runs (163 atoms): 572 to 714 s each on 16 vCPUs (AMD EPYC)."]}